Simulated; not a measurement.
{"formula": "Rb6AlSb3", "space_group": "P2_1/m", "property": "Seebeck coefficient against doping and temperature", "of": {"carriers": "holes"}, "method": {"name": "Boltzmann equation at a constant relaxation time, on r²SCAN's bands with spin–orbit coupling and without rVV10", "program": "The DFT code and BoltzTraP2 26.3.1", "known_error": "In our tests on 18 doped crystals with gaps under 1 eV in r²SCAN, it missed 76 measured coefficients by 24 μV/K in the median, and nine in ten by under 100. Our checks add no k-points between the lines that a note describes, so a value can occasionally be off by several times what they show, above all where many bands cross near an edge, as in a supercell."}, "notes": ["Each mass is that of one parabolic band with as many holes and the same conductivity or Seebeck coefficient. Those are of the holes alone, and count the undoped crystal's own among them.", "The values without an axis are for grains of all orientations side by side. In so low a symmetry the axes are the conductivity's principal ones, which are found anew at each doping and temperature.", "While one sign of carrier conducts, the coefficient depends on how the relaxation time changes with energy, and not on its length. The second set of values has scattering in proportion to the density of states, which in doped crystals missed measurements by more, nearly always falling short, and sometimes had the wrong sign.", "The highest power factor is sought among the dopings of 10¹⁷ to 10²¹ per cm³ that give the coefficient the carriers' own sign, and leave the Fermi level within 0.5 eV of the gap.", "Doping only moves the Fermi level in the static crystal's bands, which is crude at 10²¹ per cm³. Phonon drag and polarons are left out, and whether the crystal can be so doped or so heated isn't calculated.", "The remaining notes are on the crystal's structure and ground state.", "Without spin–orbit coupling, a narrow gap in r²SCAN+rVV10 of a compound of Sb, Te, Hg or Tl can be too wide as well as too narrow."], "caution": "Some of these results are doubtful; see the notes after them.", "structure": {"cell": {"a": 10.561, "b": 6.207, "c": 12.325, "beta": 100.74}, "sites": [["Rb", "2e", 0.0408, 0.25, 0.0765], ["Rb", "2e", 0.0518, 0.25, 0.4517], ["Rb", "2e", 0.3669, 0.25, 0.9799], ["Rb", "2e", 0.3802, 0.25, 0.328], ["Rb", "2e", 0.4049, 0.25, 0.6334], ["Rb", "2e", 0.7467, 0.25, 0.216], ["Al", "2e", 0.8232, 0.25, 0.7196], ["Sb", "2e", 0.0737, 0.25, 0.7711], ["Sb", "2e", 0.6796, 0.25, 0.8765], ["Sb", "2e", 0.7114, 0.25, 0.5117]], "relaxed_in": "r²SCAN+rVV10", "starting_structure": "a measured one from the Crystallography Open Database"}, "values": {"net_doping_per_cm3": [1e+18, 1e+19, 1e+20, 1e+21], "seebeck_coefficient_microvolt_per_K": {"300 K": [549, 352, 165, 16], "600 K": [608, 425, 230, 49], "900 K": [-266, 393, 268, 80]}, "seebeck_coefficient_with_scattering_by_density_of_states_microvolt_per_K": {"300 K": [496, 299, 115, -10], "600 K": [388, 376, 184, 7], "900 K": [-448, -50, 217, 35]}, "seebeck_coefficient_by_axis_microvolt_per_K": {"best conducting": {"300 K": [536, 338, 150, 29], "600 K": [591, 406, 210, 49], "900 K": [-365, 378, 252, 74]}, "second": {"300 K": [559, 362, 177, 5], "600 K": [628, 438, 242, 42], "900 K": [-264, 435, 274, 99]}, "third": {"300 K": [563, 366, 178, 12], "600 K": [614, 441, 245, 56], "900 K": [-65, 369, 284, 66]}}, "conductivity_over_relaxation_time_1e18_per_ohm_m_s": {"300 K": [0.016, 0.16, 1.5, 7.2], "600 K": [0.012, 0.11, 1.1, 6.0], "900 K": [0.046, 0.084, 0.75, 4.7]}, "conductivity_over_relaxation_time_by_axis_1e18_per_ohm_m_s": {"best conducting": {"300 K": [0.023, 0.23, 2.0, 8.5], "600 K": [0.014, 0.14, 1.3, 6.5], "900 K": [0.057, 0.097, 0.85, 4.9]}, "second": {"300 K": [0.014, 0.14, 1.3, 7.6], "600 K": [0.011, 0.11, 1.0, 6.0], "900 K": [0.053, 0.08, 0.74, 4.7]}, "third": {"300 K": [0.011, 0.11, 1.1, 5.7], "600 K": [0.0093, 0.091, 0.88, 5.5], "900 K": [0.028, 0.076, 0.66, 4.6]}}, "undoped_seebeck_coefficient_microvolt_per_K": {"600 K": -539, "900 K": -405}, "undoped_seebeck_coefficient_with_scattering_by_density_of_states_microvolt_per_K": {"600 K": -631, "900 K": -420}, "undoped_seebeck_coefficient_by_axis_microvolt_per_K": {"best conducting": {"600 K": -603, "900 K": -456}, "second": {"600 K": -534, "900 K": -400}, "third": {"600 K": -400, "900 K": -289}}, "undoped_conductivity_over_relaxation_time_1e18_per_ohm_m_s": {"600 K": 0.0035, "900 K": 0.065}, "undoped_conductivity_over_relaxation_time_by_axis_1e18_per_ohm_m_s": {"best conducting": {"600 K": 0.0045, "900 K": 0.087}, "second": {"600 K": 0.0041, "900 K": 0.075}, "third": {"600 K": 0.002, "900 K": 0.034}}, "undoped_carriers_of_each_sign_per_cm3": {"600 K": 3.4e+16, "900 K": 8.6e+17}, "fermi_level_below_the_valence_band_top_eV": {"300 K": [-0.1, -0.04, 0.03, 0.18], "600 K": [-0.27, -0.15, -0.02, 0.16], "900 K": [-0.43, -0.28, -0.1, 0.13]}, "conductivity_mass_in_electron_masses": {"300 K": [1.8, 1.8, 1.9, 3.9], "600 K": [2.5, 2.5, 2.6, 4.7], "900 K": [3.6, 3.6, 3.8, 6.0]}, "seebeck_mass_in_electron_masses": {"300 K": [1.5, 1.5, 1.5, 0.54], "600 K": [1.4, 1.4, 1.3, 0.82], "900 K": [1.3, 1.3, 1.2, 0.92]}, "highest_power_factor_over_relaxation_time_1e10_W_per_m_K2_s": {"300 K": 4.0, "600 K": 6.0, "900 K": 6.3}, "doping_at_that_power_factor_per_cm3": {"300 K": 1e+20, "600 K": 2e+20, "900 K": 2e+20}, "seebeck_coefficient_at_that_power_factor_microvolt_per_K": {"300 K": 162, "600 K": 185, "900 K": 194}, "gap_of_these_bands_eV": 0.74}, "ground_state": {"method": "r²SCAN+rVV10", "program": "dft", "energy_above_hull_meV_per_atom": 0, "magnetic_order": "none"}, "notes_on_the_results": {"notes": ["The undoped crystal's own electrons and holes change the coefficient by 10 μV/K or more up to 10¹⁸ per cm³ at 600 K and up to 10¹⁹ at 900 K, and the second set's often at heavier doping and lower temperature too. Those values, of which some even have their sign reversed, hang on the gap, and on giving electrons and holes the same relaxation time. r²SCAN usually makes a gap too narrow. HSE06 gives these bands a gap of 0.89 eV.", "The bands have a gap of 0.74 eV, against a gap of 0.77 eV without spin–orbit coupling.", "The sums count the calculated bands' states within 1.2 eV of the band edges, with BoltzTraP2's limit on the Fermi function's argument (fd._FD_XMAX) set to 60. For the second set, our script finds the mean squared velocity at each energy in bins of 0.005 meV, on up to eight randomly shifted k-meshes.", "BoltzTraP2 interpolated the bands from 947 k-points that symmetry leaves distinct, and misses further points near the edges by about 1 meV. The crystal's lattice planes lie up to 12.1 Å apart, so each k-point near a band edge was put on a line of 16 across the zone, at right angles to those planes. As a check, the sums were repeated with lines of half as many, and with a Fourier series that is smoother from one line to the next, each time with other random shifts. That changes the given tables of Seebeck coefficients and conductivities by 2% or less, with a coefficient's size taken as at least 86 μV/K and at most 500.", "The undoped values hang on the gap, and the coefficient above all on the assumption that electrons and holes have the same relaxation time. At 600 K they hold only for a perfect crystal, since a real one's defects can outnumber so few carriers. At 300 K so few carriers cross the gap that they aren't given."]}, "run_times": {"this_property": ["r²SCAN single point (20 atoms, 12 k-points): 16 s on 4 vCPUs (AMD EPYC).", "r²SCAN single point (20 atoms, 48 k-points): 14 s on 16 vCPUs (AMD EPYC).", "r²SCAN single point with band energies, 2 runs (20 atoms, 32 k-points): 18 s (bands at 20 k-points) and 35 s (bands at 77 k-points) on 16 vCPUs (AMD EPYC).", "r²SCAN+SOC single point with band energies, 3 runs (20 atoms, 24 k-points): from 45 s (bands at 18 k-points) to 2.2 min (bands at 68 k-points) on 16 vCPUs (Intel Xeon), summing to 3.9 min.", "r²SCAN+SOC single point with band energies, 5 runs (20 atoms, 24 k-points): from 2.4 min to 9.0 min (both of those: bands at 174 k-points) on 16 vCPUs (Intel Xeon), summing to 32 min.", "BoltzTraP2, band interpolation and Boltzmann transport, 3 runs (20 atoms, 15 bands): from 8 s (479 irreducible k-points) to 15 s (947 irreducible k-points) on 4 vCPUs (AMD EPYC), summing to 32 s.", "Together these used 9.9 vCPU-hours."]}}